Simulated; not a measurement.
{"formula": "Cs2SnBr5Cl", "space_group": "I4mm", "property": "refractive index and optical absorption", "method": {"name": "r²SCAN+rVV10 by independent particles, moved to HSE06's gap, without excitons, local fields, phonons or spin–orbit coupling", "program": "dft", "known_error": "In our tests on 54 crystals with direct gaps over 1.2 eV, it missed the refractive index measured below the gap by 3% on average, while Abbe numbers were about a quarter too high, and absorption near the edge was often only half the measured."}, "notes": ["The onsets share the error of HSE06's gap. In our tests on 31 oxides and halides of Zn, Cd, Ga, In, Ge, Sn or Sb, HSE06's gap was nearly always narrower than the measured one, by 0.55 eV on average.", "The remaining notes are on the crystal's structure and ground state.", "The gap of a halide in r²SCAN+rVV10 is typically 25 to 35% too narrow, by our tests."], "caution": "Some of these results are doubtful; see the notes after them.", "values": {"refractive_index_at_long_wavelengths": 1.87, "electronic_permittivity": 3.49, "refractive_index_at_589_nm": 1.93, "refractive_index_at_589_nm_by_polarisation": {"across c": 1.94, "along c": 1.91}, "birefringence_at_long_wavelengths": 0.023, "birefringence_at_589_nm": 0.03, "abbe_number": null, "onset_of_direct_absorption_at_1_per_μm_eV": 2.94, "onset_above_band_gap_eV": 0.49, "onset_of_direct_absorption_at_10_per_μm_eV": 3.76, "direct_absorption_at_589_nm_per_μm": 0, "efficiency_of_an_ideal_solar_cell_0.5_μm_thick_by_direct_absorption_percent": 5.6}, "structure": {"cell": {"a": 7.563, "c": 10.735}, "sites": [["Cs", "4b", 0, 0.5, 0], ["Sn", "2a", 0, 0, 0.2506], ["Br", "2a", 0, 0, 0.006], ["Br", "8c", 0.2449, 0.2449, 0.2503], ["Cl", "2a", 0, 0, 0.4802]], "relaxed_in": "r²SCAN+rVV10", "starting_structure": "a calculated one from the Alexandria database"}, "ground_state": {"method": "r²SCAN+rVV10", "program": "dft", "energy_above_hull_meV_per_atom": 2, "magnetic_order": "none"}, "notes_on_the_results": {"notes": ["Every transition is moved up by 0.71 eV, which makes the least direct gap 2.46 eV, as in HSE06. That is also its band gap.", "The transition across r²SCAN+rVV10's least direct gap, at Γ, is forbidden or nearly so: its Kane energy 2|p|²/m is under 0.01 eV. The first transition at that point whose mean Kane energy is 1 eV or more lies 0.49 eV higher.", "Direct absorption that is under 1 per μm, but can still matter in a thick piece, begins at the least direct gap of 2.46 eV.", "The polarisations' onsets lie close together: their spread, from where one reaches 1 per μm to where all do, is 0.03 eV.", "Up to 9 eV, the mean ε₂, smoothed by 0.1 eV, has peaks of 1.0 at 3.8 eV and 4.0 at 6.7 eV.", "The mean index rises by 0.0637 from 656 to 486 nm, for an Abbe number of 14.6, which doesn't count, since the crystal absorbs at or near those wavelengths.", "Sunlight (AM1.5G) offers 6.7 mA/cm² above the band gap of 2.46 eV, of which a film 500 nm thick on a mirror, with no reflection at its front, absorbs 2.8. With only the radiative loss of a perfect absorber with that gap, a film's efficiency would be 5.6%.", "Spin–orbit coupling, which is left out, narrows the least direct gap by 0.08 eV, and may move the onsets by as much."]}, "run_times": {"this_property": ["HSE06 single point with band energies (9 atoms, 3×3×3 k-mesh, bands at 5 k-points): 20 s on 16 vCPUs (Intel Xeon).", "r²SCAN+rVV10 single point with independent-particle optics (9 atoms, 75 k-points, 90 bands, k·p interpolation between the k-points): 41 s on 4 vCPUs (Intel Xeon).", "r²SCAN+rVV10 single point with independent-particle optics (9 atoms, 75 k-points, 1 k-point for the optics, 19 empty bands): 28 s on 4 vCPUs (Intel Xeon).", "Together these used 9.9 vCPU-minutes."]}}